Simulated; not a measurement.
{"material": "TiCr₂ on Si(111)", "family": "metallic compounds on silicon and germanium", "design": {"semiconductor": "Si", "face": "(111)", "contact": "TiCr2"}, "name": "TiCr₂ on Si(111)", "semiconductor": "Si", "semiconductor_face": "(111)", "contact": "TiCr2", "contact_structure": "relaxed from COD 1525361", "contact_space_group": "P6_3/mmc", "spin": "none, so any magnetic order is left out", "terminating_element": null, "segregated_element": null, "method": "Periodic cells of alternating semiconductor and contact, each with two interfaces and its own orientation of the contact, which takes the strain. The learned potential PET-MAD chose each cell's endings and arrangement. Our DFT code then relaxed all but the semiconductor's middle in r²SCAN (PAW, 480 eV). A barrier joins r²SCAN's Fermi level to the bulk's HSE06 band edges through the electrostatic potential in that middle, with spin–orbit coupling in the valence edge. It and the interface energy are means of the cell's two interfaces. The interface energy is against the bulk semiconductor and the strained contact, whose strain energy is the learned potential's, at the chemical potentials given, and against the pure element for any added atoms. A relaxation has settled once its forces are under 0.12 eV/Å and the next step promises under 0.03 eV, or once they are under 0.35 eV/Å and two steps have gained under 0.03 eV.", "check_against_measurements": {"summary": "This method failed its comparison with measurements on such contacts. Against published barriers of 12 compound contacts on Si and Ge, half of them sputtered nitrides and most with one reading, it was 0.30 eV off (root mean square). The difference between two contacts was 0.36 eV off, which is worse than the 0.26 eV of predicting none, and had the right sign in only 7 of 18 pairs that differ by 0.2 eV or more. Three of the nitrides, including the worst miss, had an amorphous layer at the interface, which the calculation lacks, but it fails without them too. SiGe and interface energies are unchecked. So these values are this method's, and aren't known to be a real contact's.", "properties": {}}, "notes": ["every interface is clean and at 0 K; the search lets the outer 3 to 4 Å of each crystal mix, which for a reactive metal can take up most or all of the contact, as that may be only 11 Å thick", "the search is short and can miss the lowest arrangement, and the barriers have no image lowering or band bending", "the k-mesh is shifted to leave out the zone's centre, so states at a band's very edge aren't sampled; a negative barrier means that the Fermi level lies in the band, and its size is rough", "VASP supplied the band edges' small steps from the k-mesh to the true extrema, and the spin–orbit shift"], "caution": "Some of these results are doubtful; see the notes after them.", "electron_barrier_eV": 0.29, "hole_barrier_eV": 0.83, "hse06_band_gap_eV": 1.12, "interface_energy_J_per_m2": 0.08, "values_are": "means over the cells", "cells_without_a_result": 0, "barrier_standard_error_eV": 0.14, "barrier_standard_error_is": "from the 0.14 eV by which such a contact's cells usually scatter", "chemical_potentials_against_the_elements_eV": {"Si": 0.0, "Ti": -0.12, "Cr": -0.06}, "cells": [{"contact_face": "(0001)", "contact_strains_percent": [4.8, 4.8], "area_angstrom2": 89.7, "formula": "Cr52Si107Ti36", "electron_barrier_eV": 0.29, "hole_barrier_eV": 0.83, "interface_energy_J_per_m2": 0.08, "rough_electron_barriers_at_the_semiconductors_upper_and_lower_faces_from_the_field_in_its_middle_eV": [0.34, 0.24], "depth_of_the_deepest_atom_whose_bonding_differs_from_the_bulks_angstrom": 4.0, "k_mesh": [4, 4, 1], "largest_force_eV_per_angstrom": 0.108, "relaxation_settled": true, "thickest_mixed_layer_angstrom": 1.8, "contact_atoms": 88, "contact_atoms_over_3.6_angstrom_from_the_semiconductors": 60, "structure_from_the_learned_potential": {"lattice_angstrom": [[-1.923, 9.993, 0.0], [-7.693, -6.662, 0.0], [-4.019, 2.057, 36.412]], "species": ["Cr", "Cr", "Cr", "Cr", "Cr", "Cr", "Cr", "Cr", "Cr", "Cr", "Cr", "Cr", "Ti", "Ti", "Ti", "Ti", "Cr", "Cr", "Cr", "Cr", "Ti", "Ti", "Ti", "Ti", "Si", "Si", "Si", "Si", "Si", "Si", "Si", "Si", "Si", "Si", "Si", "Ti", "Si", "Ti", "Si", "Si", "Si", "Si", "Si", "Si", "Si", "Si", "Si", "Si", "Si", "Si", "Si", "Si", "Si", "Si", "Si", "Si", "Si", "Si", "Si", "Si", "Si", "Si", "Si", "Si", "Si", "Si", "Si", "Si", "Si", "Si", "Si", "Si", "Si", "Si", "Si", "Si", "Si", "Si", "Si", "Si", "Si", "Si", "Si", "Si", "Si", "Si", "Si", "Si", "Si", "Si", "Si", "Si", "Si", "Si", "Si", "Si", "Si", "Si", "Si", "Si", "Si", "Si", "Si", "Si", "Si", "Si", "Si", "Si", "Si", "Si", "Si", "Si", "Si", "Si", "Si", "Si", "Si", "Si", "Si", "Si", "Si", "Si", "Ti", "Ti", "Si", "Si", "Si", "Si", "Si", "Si", "Si", "Si", "Si", "Si", "Si", "Ti", "Ti", "Ti", "Ti", "Cr", "Cr", "Cr", "Cr", "Ti", "Ti", "Ti", "Ti", "Cr", "Cr", "Cr", "Cr", "Cr", "Cr", "Cr", "Cr", "Cr", "Cr", "Cr", "Cr", "Ti", "Ti", "Ti", "Ti", "Cr", "Cr", "Cr", "Cr", "Ti", "Ti", "Ti", "Ti", "Cr", "Cr", "Cr", "Cr", "Cr", "Cr", "Cr", "Cr", "Cr", "Cr", "Cr", "Cr", "Ti", "Ti", "Ti", "Ti", "Cr", "Cr", "Cr", "Cr", "Ti", "Ti", "Ti", "Ti"], "cartesian_positions_angstrom": [[-7.971, 3.564, -14.61], [-2.207, 8.572, -14.589], [-6.026, 5.276, -14.564], [-0.746, 1.072, -14.553], [-5.524, 2.692, -14.552], [-4.176, 6.905, -14.54], [-1.696, 6.038, -14.534], [-1.218, 3.602, -14.511], [-3.183, 1.903, -14.502], [-4.6, -2.246, -14.459], [-5.083, 0.248, -14.457], [-7.017, -1.428, -14.463], [-3.615, 4.412, -13.163], [-6.494, -3.899, -13.145], [-2.682, -0.522, -13.129], [-7.493, 1.046, -13.133], [-6.485, 3.771, -12.783], [-2.782, 7.161, -12.724], [-1.689, 2.202, -12.636], [-5.577, -1.128, -12.445], [-9.376, 3.348, -12.356], [-8.472, -1.704, -12.153], [-5.585, 6.617, -12.136], [-4.573, 1.664, -12.132], [-7.429, 4.913, -10.997], [-3.652, 8.472, -10.974], [-9.01, 0.762, -10.986], [-5.04, 4.074, -10.944], [-7.819, -4.227, -10.911], [-7.021, 2.417, -10.888], [-2.684, 3.328, -10.82], [-3.981, -0.593, -10.788], [-3.366, 5.905, -10.726], [-6.731, -0.019, -10.682], [-5.863, -2.692, -10.672], [-1.933, 0.874, -10.126], [-9.281, 2.877, -9.97], [-5.8, 5.682, -9.147], [-5.88, 3.246, -8.555], [-2.051, 3.338, -8.437], [-3.872, -0.074, -8.371], [-7.534, 0.005, -8.36], [-3.646, 6.631, -8.339], [-5.859, -3.124, -8.263], [-7.69, -6.582, -7.846], [-7.821, -2.182, -7.494], [-5.693, 1.135, -7.466], [-2.041, 1.159, -7.463], [-3.938, 4.405, -7.462], [-1.792, 7.754, -7.44], [-7.62, 4.552, -7.449], [-3.779, -2.216, -7.446], [-7.693, -2.221, -5.104], [-1.923, 7.773, -5.104], [-5.77, 1.11, -5.104], [-7.693, 4.442, -5.104], [-1.923, 1.11, -5.104], [-3.846, 4.442, -5.104], [-3.846, -2.221, -5.104], [-5.77, -1.11, -4.318], [-7.693, 2.221, -4.318], [-3.846, 2.221, -4.318], [-5.77, 5.552, -4.318], [-7.693, -4.442, -4.318], [-1.923, 5.552, -4.318], [-1.923, -1.11, -4.318], [-5.77, -1.11, -1.963], [-7.693, 2.221, -1.963], [-3.846, 2.221, -1.963], [-5.77, 5.552, -1.963], [-7.693, -4.442, -1.963], [-1.923, 5.552, -1.963], [-1.923, -1.11, -1.963], [-3.846, 0.0, -1.178], [-5.77, 3.331, -1.178], [-1.923, 3.331, -1.178], [-3.846, 6.662, -1.178], [-5.77, -3.331, -1.178], [-7.693, 0.0, -1.178], [-1.923, 9.993, -1.178], [-3.846, 0.0, 1.178], [-5.77, 3.331, 1.178], [-1.923, 3.331, 1.178], [-3.846, 6.662, 1.178], [-5.77, -3.331, 1.178], [-7.693, 0.0, 1.178], [-1.923, 9.993, 1.178], [-1.923, 1.11, 1.963], [-3.846, 4.442, 1.963], [-7.693, -2.221, 1.963], [-1.923, 7.773, 1.963], [-3.846, -2.221, 1.963], [-5.77, 1.11, 1.963], [-7.693, 4.442, 1.963], [-1.923, 1.11, 4.318], [-3.846, 4.442, 4.318], [-7.693, -2.221, 4.318], [-1.923, 7.773, 4.318], [-3.846, -2.221, 4.318], [-5.77, 1.11, 4.318], [-7.693, 4.442, 4.318], [-7.693, -4.442, 5.104], [-1.923, 5.552, 5.104], [-5.77, -1.11, 5.104], [-7.693, 2.221, 5.104], [-1.923, -1.11, 5.104], [-3.846, 2.221, 5.104], [-5.77, 5.552, 5.104], [-3.866, 2.213, 7.324], [-1.888, -1.182, 7.432], [-7.726, 2.258, 7.44], [-1.844, 5.564, 7.465], [-5.791, -1.04, 7.491], [-5.722, 5.624, 7.562], [-7.621, -4.442, 7.617], [-3.777, -0.083, 8.273], [-5.87, 3.381, 8.313], [-1.907, 3.341, 8.304], [-1.973, 9.892, 8.35], [-7.697, 0.119, 8.366], [-3.701, 6.617, 8.404], [-5.684, -3.19, 8.438], [-3.966, 2.205, 9.601], [-1.271, 1.358, 10.171], [-2.592, 6.176, 10.608], [-8.027, 1.075, 10.62], [-5.262, -2.232, 10.69], [-3.255, -0.19, 10.713], [-2.743, 8.973, 10.736], [-6.249, 2.841, 10.748], [-2.011, 3.713, 10.809], [-6.697, 5.349, 10.846], [-5.635, 0.482, 10.828], [-7.091, -3.825, 10.86], [-4.302, 4.458, 10.892], [-4.811, 6.99, 12.004], [-8.564, 3.722, 12.028], [-7.633, -1.319, 12.031], [-3.812, 2.051, 12.194], [-1.896, 7.564, 12.379], [-4.71, -0.79, 12.534], [-0.93, 2.596, 12.586], [-5.766, 4.204, 12.694], [-1.843, -0.161, 12.994], [-5.723, -3.527, 13.047], [-6.721, 1.429, 13.047], [-2.854, 4.842, 13.071], [-3.341, 7.307, 14.363], [-9.1, 2.305, 14.368], [-8.611, -0.212, 14.372], [-3.776, -1.886, 14.388], [-7.635, -5.222, 14.403], [-6.244, -1.042, 14.407], [-8.124, -2.661, 14.42], [-2.372, 2.295, 14.439], [-4.285, 0.624, 14.433], [-5.24, 5.667, 14.45], [-7.223, 3.949, 14.452], [-4.768, 3.111, 14.488], [-2.842, 4.81, 15.86], [-6.708, 1.45, 15.853], [-1.876, -0.207, 15.832], [-5.733, -3.526, 15.854], [-5.737, 4.244, 16.308], [-1.889, 7.572, 16.26], [-4.774, -0.758, 16.278], [-0.923, 2.577, 16.288], [-4.764, 7.026, 16.709], [-8.626, 3.678, 16.714], [-3.809, 2.014, 16.723], [-7.66, -1.307, 16.716], [-2.375, 6.174, 18.153], [-6.23, 2.832, 18.157], [-1.412, 1.162, 18.145], [-5.259, -2.159, 18.146], [-1.899, 3.707, 18.148], [-5.753, 0.368, 18.151], [-2.859, 8.693, 18.15], [-6.707, 5.367, 18.156], [-4.271, 4.53, 18.159], [-8.127, 1.192, 18.156], [-3.307, -0.479, 18.142], [-7.157, -3.804, 18.15], [-4.764, 7.018, 19.586], [-8.619, 3.676, 19.59], [-3.814, 2.019, 19.57], [-7.663, -1.299, 19.585], [-5.735, 4.245, 20.021], [-1.889, 7.574, 20.048], [-4.774, -0.759, 20.006], [-0.921, 2.577, 19.996], [-2.844, 4.815, 20.454], [-6.712, 1.471, 20.459], [-1.883, -0.22, 20.452], [-5.728, -3.53, 20.446]]}, "structure_relaxed_in_r2scan": {"lattice_angstrom": [[-1.923, 9.993, 0.0], [-7.693, -6.662, 0.0], [-4.024, 2.045, 36.38]], "species": ["Cr", "Cr", "Cr", "Cr", "Cr", "Cr", "Cr", "Cr", "Cr", "Cr", "Cr", "Cr", "Ti", "Ti", "Ti", "Ti", "Cr", "Cr", "Cr", "Cr", "Ti", "Ti", "Ti", "Ti", "Si", "Si", "Si", "Si", "Si", "Si", "Si", "Si", "Si", "Si", "Si", "Ti", "Si", "Ti", "Si", "Si", "Si", "Si", "Si", "Si", "Si", "Si", "Si", "Si", "Si", "Si", "Si", "Si", "Si", "Si", "Si", "Si", "Si", "Si", "Si", "Si", "Si", "Si", "Si", "Si", "Si", "Si", "Si", "Si", "Si", "Si", "Si", "Si", "Si", "Si", "Si", "Si", "Si", "Si", "Si", "Si", "Si", "Si", "Si", "Si", "Si", "Si", "Si", "Si", "Si", "Si", "Si", "Si", "Si", "Si", "Si", "Si", "Si", "Si", "Si", "Si", "Si", "Si", "Si", "Si", "Si", "Si", "Si", "Si", "Si", "Si", "Si", "Si", "Si", "Si", "Si", "Si", "Si", "Si", "Si", "Si", "Si", "Si", "Ti", "Ti", "Si", "Si", "Si", "Si", "Si", "Si", "Si", "Si", "Si", "Si", "Si", "Ti", "Ti", "Ti", "Ti", "Cr", "Cr", "Cr", "Cr", "Ti", "Ti", "Ti", "Ti", "Cr", "Cr", "Cr", "Cr", "Cr", "Cr", "Cr", "Cr", "Cr", "Cr", "Cr", "Cr", "Ti", "Ti", "Ti", "Ti", "Cr", "Cr", "Cr", "Cr", "Ti", "Ti", "Ti", "Ti", "Cr", "Cr", "Cr", "Cr", "Cr", "Cr", "Cr", "Cr", "Cr", "Cr", "Cr", "Cr", "Ti", "Ti", "Ti", "Ti", "Cr", "Cr", "Cr", "Cr", "Ti", "Ti", "Ti", "Ti"], "cartesian_positions_angstrom": [[-7.958, 3.586, -14.581], [-2.205, 8.583, -14.568], [-6.031, 5.279, -14.561], [-0.747, 1.08, -14.542], [-5.508, 2.699, -14.559], [-4.182, 6.924, -14.546], [-1.698, 6.066, -14.533], [-1.203, 3.615, -14.514], [-3.174, 1.909, -14.505], [-4.595, -2.235, -14.462], [-5.085, 0.25, -14.457], [-7.014, -1.414, -14.464], [-3.612, 4.429, -13.179], [-6.483, -3.89, -13.143], [-2.699, -0.502, -13.129], [-7.496, 1.054, -13.102], [-6.47, 3.75, -12.766], [-2.786, 7.169, -12.733], [-1.69, 2.237, -12.647], [-5.566, -1.117, -12.449], [-9.409, 3.369, -12.379], [-8.482, -1.698, -12.207], [-5.572, 6.624, -12.161], [-4.562, 1.68, -12.188], [-7.433, 4.893, -10.983], [-3.645, 8.496, -10.982], [-9.031, 0.744, -10.93], [-5.01, 4.055, -10.926], [-7.811, -4.241, -10.897], [-7.002, 2.405, -10.83], [-2.705, 3.316, -10.811], [-3.97, -0.598, -10.772], [-3.392, 5.884, -10.725], [-6.731, -0.033, -10.681], [-5.82, -2.717, -10.666], [-1.91, 0.87, -10.101], [-9.269, 2.845, -9.969], [-5.784, 5.679, -9.19], [-5.941, 3.246, -8.526], [-2.044, 3.325, -8.442], [-3.901, -0.08, -8.371], [-7.567, -0.004, -8.377], [-3.655, 6.641, -8.308], [-5.854, -3.146, -8.228], [-7.733, -6.578, -7.848], [-7.828, -2.189, -7.495], [-5.732, 1.121, -7.47], [-2.078, 1.16, -7.447], [-3.94, 4.388, -7.471], [-1.795, 7.764, -7.438], [-7.66, 4.54, -7.441], [-3.773, -2.217, -7.444], [-7.693, -2.221, -5.104], [-1.923, 7.773, -5.104], [-5.77, 1.11, -5.104], [-7.693, 4.442, -5.104], [-1.923, 1.11, -5.104], [-3.846, 4.442, -5.104], [-3.846, -2.221, -5.104], [-5.77, -1.11, -4.318], [-7.693, 2.221, -4.318], [-3.846, 2.221, -4.318], [-5.77, 5.552, -4.318], [-7.693, -4.442, -4.318], [-1.923, 5.552, -4.318], [-1.923, -1.11, -4.318], [-5.77, -1.11, -1.963], [-7.693, 2.221, -1.963], [-3.846, 2.221, -1.963], [-5.77, 5.552, -1.963], [-7.693, -4.442, -1.963], [-1.923, 5.552, -1.963], [-1.923, -1.11, -1.963], [-3.846, 0.0, -1.178], [-5.77, 3.331, -1.178], [-1.923, 3.331, -1.178], [-3.846, 6.662, -1.178], [-5.77, -3.331, -1.178], [-7.693, 0.0, -1.178], [-1.923, 9.993, -1.178], [-3.846, 0.0, 1.178], [-5.77, 3.331, 1.178], [-1.923, 3.331, 1.178], [-3.846, 6.662, 1.178], [-5.77, -3.331, 1.178], [-7.693, 0.0, 1.178], [-1.923, 9.993, 1.178], [-1.923, 1.11, 1.963], [-3.846, 4.442, 1.963], [-7.693, -2.221, 1.963], [-1.923, 7.773, 1.963], [-3.846, -2.221, 1.963], [-5.77, 1.11, 1.963], [-7.693, 4.442, 1.963], [-1.923, 1.11, 4.318], [-3.846, 4.442, 4.318], [-7.693, -2.221, 4.318], [-1.923, 7.773, 4.318], [-3.846, -2.221, 4.318], [-5.77, 1.11, 4.318], [-7.693, 4.442, 4.318], [-7.693, -4.442, 5.104], [-1.923, 5.552, 5.104], [-5.77, -1.11, 5.104], [-7.693, 2.221, 5.104], [-1.923, -1.11, 5.104], [-3.846, 2.221, 5.104], [-5.77, 5.552, 5.104], [-3.884, 2.226, 7.337], [-1.904, -1.169, 7.444], [-7.717, 2.279, 7.446], [-1.841, 5.567, 7.469], [-5.8, -1.036, 7.481], [-5.727, 5.648, 7.546], [-7.62, -4.431, 7.628], [-3.804, -0.08, 8.286], [-5.898, 3.438, 8.348], [-1.921, 3.346, 8.302], [-1.966, 9.891, 8.357], [-7.686, 0.138, 8.366], [-3.702, 6.616, 8.413], [-5.685, -3.189, 8.423], [-4.004, 2.204, 9.641], [-1.285, 1.377, 10.135], [-2.585, 6.176, 10.614], [-8.027, 1.058, 10.622], [-5.237, -2.238, 10.691], [-3.212, -0.192, 10.7], [-2.762, 8.96, 10.716], [-6.286, 2.824, 10.724], [-2.033, 3.718, 10.795], [-6.69, 5.334, 10.811], [-5.618, 0.476, 10.781], [-7.08, -3.866, 10.826], [-4.314, 4.465, 10.836], [-4.818, 6.979, 12.047], [-8.558, 3.703, 12.059], [-7.623, -1.323, 12.108], [-3.793, 2.045, 12.192], [-1.9, 7.576, 12.396], [-4.695, -0.794, 12.544], [-0.924, 2.615, 12.601], [-5.76, 4.196, 12.697], [-1.826, -0.17, 13.003], [-5.721, -3.535, 13.035], [-6.722, 1.421, 13.034], [-2.848, 4.853, 13.055], [-3.345, 7.3, 14.367], [-9.1, 2.295, 14.36], [-8.603, -0.212, 14.379], [-3.78, -1.89, 14.39], [-7.64, -5.23, 14.404], [-6.24, -1.04, 14.41], [-8.117, -2.663, 14.418], [-2.363, 2.28, 14.432], [-4.292, 0.616, 14.409], [-5.243, 5.662, 14.436], [-7.224, 3.956, 14.446], [-4.748, 3.112, 14.471], [-2.841, 4.813, 15.845], [-6.711, 1.448, 15.837], [-1.878, -0.211, 15.82], [-5.734, -3.529, 15.838], [-5.734, 4.24, 16.303], [-1.889, 7.57, 16.247], [-4.772, -0.762, 16.276], [-0.919, 2.58, 16.282], [-4.766, 7.019, 16.703], [-8.628, 3.67, 16.706], [-3.809, 2.006, 16.713], [-7.656, -1.309, 16.71], [-2.37, 6.173, 18.138], [-6.228, 2.833, 18.143], [-1.409, 1.164, 18.131], [-5.258, -2.163, 18.13], [-1.904, 3.696, 18.134], [-5.757, 0.362, 18.139], [-2.86, 8.689, 18.132], [-6.713, 5.359, 18.138], [-4.27, 4.517, 18.142], [-8.128, 1.186, 18.141], [-3.304, -0.486, 18.131], [-7.153, -3.814, 18.126], [-4.764, 7.017, 19.564], [-8.622, 3.666, 19.564], [-3.814, 2.013, 19.551], [-7.664, -1.306, 19.563], [-5.736, 4.25, 19.998], [-1.892, 7.574, 20.028], [-4.773, -0.76, 19.979], [-0.914, 2.576, 19.977], [-2.844, 4.814, 20.44], [-6.714, 1.476, 20.441], [-1.878, -0.217, 20.443], [-5.724, -3.533, 20.426]]}}], "notes_on_the_results": {"notes": ["the chemical potentials given are in the middle of the range that the two crystals allow; the search could add or remove atoms at those, as if from a reservoir, and the interface energy includes what that gained; had the two crystals been their only source, with pure elements left over, the same cells would give about 0.2 J/m², or less if those elements reacted in turn", "in its cell the two crystals have mixed, so the interface isn't abrupt: the barrier there is that of the mixed layer found, and not of the contact's own crystal and face, and the interface energy includes the heat of that reaction, as far as this thin cell and short search let it go"]}, "run_times": ["structure search with the learned potential PET-MAD (195 atoms): 966 s on 16 vCPUs (Intel Xeon).", "r²SCAN relaxation in our DFT code (195 atoms): 168 s on 16 vCPUs (AMD EPYC).", "r²SCAN single point in our DFT code (195 atoms): 669 s on 60 vCPUs (AMD EPYC)."]}